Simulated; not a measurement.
{"formula": "Sr5Mg4Ga4", "space_group": "I4/m", "property": "magnetic moments under pressure", "method": {"name": "r²SCAN, from cells of slightly less and more volume with the shape and atoms relaxed, at 0 K", "program": "dft", "known_error": "In our tests of r²SCAN on three strongly magnetic metals, the net moment's fall with pressure was within 12% of the measured one in two of them, but three times too small in YFe₂, and in 29 crystals whose d ln m/d ln V was 1 or more, another meta-GGA found no magnetic order in half, and typically differed by a factor of two in the rest."}, "caution": "The crystal's structure or ground state is in some doubt; see the notes after the results.", "structure": {"cell": {"a": 12.656, "c": 4.71}, "sites": [["Sr", "2a", 0, 0, 0], ["Sr", "8h", 0.2937, 0.3645, 0], ["Mg", "8h", 0.1053, 0.5718, 0], ["Ga", "8h", 0.0501, 0.2659, 0]], "relaxed_in": "r²SCAN", "starting_structure": "a calculated one from the Alexandria database"}, "values": {"log_moment_slope_with_log_volume": 1.45, "hydrostatic_bulk_modulus_GPa": 31.6}, "ground_state": {"method": "r²SCAN", "program": "dft", "energy_above_hull_meV_per_atom": 43, "magnetic_order": "ferromagnetic", "kind_of_order_is_decided_in_this_method": false}, "notes_on_the_results": {"notes": ["With 2% less and more volume (steps of 0.02 in ln V), and the shape and atoms relaxed, in the same magnetic order, the pressure changes by +0.66 and −0.61 GPa, which is a bulk modulus of 31.6 GPa. Each 1% of volume changes a by 0.40% and c by 0.20%.", "The integral of the spin density's size, which is 0.16 μB per atom, changes by −3.53% when squeezed and by +2.29% when stretched, so d ln m/d ln V is 1.45. The net moment changes by −0.054 and +0.028 μB per formula unit.", "The remaining notes are on the crystal's structure and ground state.", "The magnetic order is undecided, since no order with opposed spins was tried. DFT often gives a metal weak moments that the real one lacks, so this one's may not be real."]}, "run_times": {"this_property": ["r²SCAN relaxation in a fixed cell, 7 runs (13 atoms, 324 k-points, spin-polarised): from 17 s (1 step) to 93 s (3 steps) on 16 vCPUs, summing to 5.6 min."]}}